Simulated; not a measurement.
{"property": "hyperfine couplings of a paramagnetic defect, as ESR and ENDOR would see them", "host": "3C-SiC", "formula": "SiC", "defect": "Al on a site of Si next to Al on a site of Si", "symbol": "Al_Si–Al_Si", "charge": -1, "spin_S": "1/2", "method": "Every coupling is calculated by DFT, and not measured, in the plane-wave PAW program VASP 6.6.1 (a patched build), with the tensors as in Szász, Hornos, Marsman and Gali (Phys. Rev. B 88, 075202). Each is under its method's name: the screened hybrid HSE06; DD-PBE0, an unscreened hybrid with a share of 1/ε∞ = 0.153 of exact exchange (with ε∞ from r²SCAN in our DFT code); the meta-GGA r²SCAN; or the GGA PBEsol. With less exact exchange a trapped carrier tends to spread further. The cell has 216 sites, on r²SCAN's lattice from our DFT code, with the Γ point alone, a cutoff of 400 eV and the PAW files Al_GW, C and Si_GW. The starting structure and the spin came from an earlier search over sites, shapes and spins, in r²SCAN and HSE06 in our DFT code. HSE06 relaxed it at that spin, aiming at forces under 0.05 eV/Å. Each method was then made self-consistent at that one structure and spin, from HSE06's orbitals. The contact term includes VASP's perturbative term for the core's polarisation at C, which VASP finds with a GGA's potential in every method. It leaves out the frozen core's polarisation at Al and Si. The calculation is scalar-relativistic, with no spin–orbit coupling, and so has no g shift and no orbital term. It has no vibrations either. Nuclear spins, moments and abundances are from EasySpin's table, after Stone (IAEA INDC(NDS)-0658 and 0650).", "lab_check": "For nuclei other than transition-metal guests' own, the method passed its check against 73 measured couplings of 45 centres: HSE06's median error in a coupling's size was 7%, with 65 within 30%. DD-PBE0's was 7%, r²SCAN's 10% and PBEsol's 19%. HSE06's median error in 16 measured quadrupole couplings' sizes was 8%, and 58 of 71 centres had the point group of their source's model. Signs weren't checked, and many of the measured values were read from abstracts or from others' tables. Another 8 measured centres have no finished calculation.", "known_error": "In tests in HSE06 on a few centres, the largest coupling of the atom with the most spin changed by up to 7% in a cell twice as large (5 centres, in SiC, AlN, Si₃N₄ and HfO₂), by up to 3% with a higher cutoff and finer grids (9 centres), and by under 1% when relaxed further (10). In the first two of those tests, weaker couplings changed by up to 11% and 6%. All of those were at the Γ point. For five more centres in smaller cells of InGaZnO₄, In₂O₃ and ZnO, three of them at a mean-value point, the higher cutoff and finer grids changed none by over 4%. In narrower gaps the spin reaches further, and the errors are larger: for Se⁺ in Si, in PBEsol, 512 sites on a mesh changed the nearest Si's coupling by about 20%, and a weaker one by over a factor of two. Each PAW file was tested on a few small radicals or free ions, against all-electron X2C in PySCF in the same functional, with the coupling's operator by our own code. Each isotope below has VASP's error in a for the worst test with s-like spin, and for the worst with pure p or d spin, whose a comes from polarisation alone, where there was such a test. Those errors are percentages of the all-electron HSE06 value, and a positive one lies on the side away from zero. With p or d spin, much of r²SCAN's and PBEsol's difference from HSE06 in a is this error in the core's treatment, so b and the atoms' spins compare the functionals more fairly. The field gradients weren't tested in that way. Quadrupole couplings of B, Zn, Ga, Ge and In may be somewhat off. Searching 61 defects again, with three times the random moves, found a lower state at 7 of their 183 stable charges (4%).", "definitions": "Couplings are for H = S·A·I, with the state's whole spin S, and include the sign of the isotope's magnetic moment. The isotropic part a is the contact term. The axial part b is half of the dipolar principal value of largest size, so an axial tensor has a + 2b along its axis and a − b across it. At g = 2, 28.0 MHz splits a line by 1 mT. Vzz is the electric field gradient's principal value of largest size, and η is |Vxx − Vyy|/|Vzz|. In the methods other than HSE06, b and Vzz are from the principal values whose axes lie nearest to HSE06's. An atom's spin is the net spin, in electrons, of all the space that is nearer to it than to any other atom, so a vacancy's is shared among its neighbours. The parts by angular momentum are those within its PAW sphere, which misses much of a diffuse orbital and can take in some of a neighbour's. Places are in Å from the defect's middle. They and the axes are in the Cartesian frame of the primitive cell below. A small v is a vacancy.", "notes": ["The quadrupole coupling of Al may be somewhat too small, through its PAW file.", "No mesh was run in this host to show the one k-point's error. In most centres in 4H-SiC a mesh moves some shell's coupling by over a tenth in PBEsol, so some here are probably as rough."], "structure_in_HSE06": {"in_words": "One Al lies on a 4-fold site of Si, with 4 C at 1.96 to 2.01 Å. One Al lies on a 4-fold site of Si, with 4 C at 1.96 to 2.01 Å. Those two atoms are 3.06 Å apart.", "atoms_as_element_x_y_z_spin": ["Al 1.08 -1.08 0.00 0.03", "Al -1.08 1.08 0.00 0.03", "C 2.23 0.06 1.10 0.01", "C -0.06 -2.23 1.10 0.01", "C -2.23 -0.06 1.10 0.01", "C 0.06 2.23 1.10 0.01", "C 2.21 -2.21 -1.21 0.12", "C -2.21 2.21 -1.21 0.12", "C 0.00 0.00 -1.30 0.41"]}, "spin_on_all_atoms_by_element": {"HSE06": {"Al": 0.06, "C": 0.92, "Si": 0.02}, "DD-PBE0": {"Al": 0.06, "C": 0.91, "Si": 0.03}, "r²SCAN": {"Al": 0.05, "C": 0.93, "Si": 0.02}, "PBEsol": {"Al": 0.05, "C": 0.89, "Si": 0.06}}, "isotopes": {"²⁷Al": {"I": "5/2", "γ/2π_MHz/T": 11.103, "Q_barn": 0.1466, "natural_abundance_percent": 100.0, "tests_on_radicals": {"with s-like spin": {"all_electron_a_in_HSE06_MHz": 640, "VASP's_error_percent": {"HSE06": -1, "r²SCAN": -5, "PBEsol": 0}}, "with pure p spin": {"all_electron_a_in_HSE06_MHz": -118, "VASP's_error_percent": {"HSE06": 4, "r²SCAN": 11, "PBEsol": -4}}, "VASP's_error_in_b_in_HSE06_percent": 0}}, "¹³C": {"I": "1/2", "γ/2π_MHz/T": 10.708, "natural_abundance_percent": 1.07, "tests_on_radicals": {"with s-like spin": {"all_electron_a_in_HSE06_MHz": 288, "VASP's_error_percent": {"HSE06": 1, "r²SCAN": 9, "PBEsol": 5}}, "with pure p spin": {"all_electron_a_in_HSE06_MHz": 83.2, "VASP's_error_percent": {"HSE06": 5, "r²SCAN": 40, "PBEsol": 19}}, "VASP's_error_in_b_in_HSE06_percent": 3}}, "²⁹Si": {"I": "1/2", "γ/2π_MHz/T": -8.465, "natural_abundance_percent": 4.6832, "tests_on_radicals": {"with s-like spin": {"all_electron_a_in_HSE06_MHz": -416, "VASP's_error_percent": {"HSE06": 1, "r²SCAN": -5, "PBEsol": 2}}, "with pure p spin": {"all_electron_a_in_HSE06_MHz": -145, "VASP's_error_percent": {"HSE06": 3, "r²SCAN": -15, "PBEsol": 8}}, "VASP's_error_in_b_in_HSE06_percent": -1}}}, "about_the_shells": "No symmetry was imposed on the runs. The approximate point group has those of the crystal's operations that keep the nearby atoms within 0.07 Å (0.2 Å in a flexible network, if its bonds match), and the main spins and their couplings within 15%, in HSE06 or on a mesh if one was run. Spins and tensors are averaged over it, since the supercell and its k-point often have less symmetry than the defect. Where they split like nuclei by more than that, the group found is too low. A shell is the nuclei of one element that lie about as far from the defect's middle and whose principal values match within about 5% of the largest, by symmetry or by chance. Its values are their mean, and its place, neighbours and axis are those of one of them. Only the defect's own atoms, those with the most spin and the most strongly coupled are given, and none that lies nearly as close to the defect's image in the next cell. The values are for one frozen structure, whose spin can be gathered on fewer atoms than ESR finds. A real centre that hops or tunnels between like distortions shows their average, and one on another of the host's sites may differ.", "approximate_point_group": "C2v", "shells": [{"nucleus": "²⁷Al", "count": 2, "role": "the defect's own", "place_Å": "1.08 -1.08 0.00", "from_the_nearest_atom_with_the_most_spin_Å": 2.01, "neighbours": "4 C at 1.96 to 2.01 Å", "spin_on_each_atom": {"HSE06": 0.032, "DD-PBE0": 0.03, "r²SCAN": 0.027, "PBEsol": 0.027}, "spin_in_its_sphere_in_HSE06": {"s": -0.003, "p": 0.018, "d": 0.011}, "isotropic_a_MHz": {"DD-PBE0": -24.8, "r²SCAN": -20.5}, "axial_b_MHz": {"HSE06": 9.52, "DD-PBE0": 8.65, "r²SCAN": 7.67, "PBEsol": 6.49}, "principal_values_in_HSE06_MHz": [-40.5, -38.9, -11.1], "axis_of_b_in_HSE06": "0.65 -0.65 0.38", "quadrupole_coupling_eQVzz/h_MHz": {"HSE06": 8.78, "DD-PBE0": 8.21, "r²SCAN": 7.53, "PBEsol": 6.85}, "η_in_HSE06": 0.27}, {"nucleus": "¹³C", "count": 1, "role": "the one with the most spin in HSE06", "place_Å": "0.00 0.00 -1.30", "neighbours": "2 Si at 1.83 Å and 2 Al at 2.01 Å", "spin_on_each_atom": {"HSE06": 0.406, "DD-PBE0": 0.362, "r²SCAN": 0.336, "PBEsol": 0.265}, "spin_in_its_sphere_in_HSE06": {"s": 0.011, "p": 0.223}, "isotropic_a_MHz": {"DD-PBE0": 21.9, "r²SCAN": 43.5}, "core's_part_of_a_in_HSE06_MHz": -45.3, "axial_b_MHz": {"HSE06": 39.4, "DD-PBE0": 35.2, "r²SCAN": 33.3, "PBEsol": 25.3}, "principal_values_in_HSE06_MHz": [106, -12.2, -11.7], "axis_of_b_in_HSE06": "0.71 -0.71 0.00"}, {"nucleus": "¹³C", "count": 2, "place_Å": "-2.21 2.21 -1.21", "from_the_nearest_atom_with_the_most_spin_Å": 3.13, "neighbours": "3 Si at 1.85 to 1.87 Å and 1 Al at 2.01 Å", "spin_on_each_atom": {"HSE06": 0.117, "DD-PBE0": 0.117, "r²SCAN": 0.114, "PBEsol": 0.104}, "spin_in_its_sphere_in_HSE06": {"s": 0.005, "p": 0.068}, "isotropic_a_MHz": {"DD-PBE0": 16.9, "r²SCAN": 23.2}, "core's_part_of_a_in_HSE06_MHz": -13.7, "axial_b_MHz": {"HSE06": 12.2, "DD-PBE0": 12.1, "r²SCAN": 11.9, "PBEsol": 10.5}, "principal_values_in_HSE06_MHz": [44.2, 7.61, 7.56], "axis_of_b_in_HSE06": "0.68 -0.68 0.30"}, {"nucleus": "²⁹Si", "count": 2, "place_Å": "-1.10 -1.10 -2.27", "from_the_nearest_atom_with_the_most_spin_Å": 1.83, "neighbours": "4 C at 1.83 to 1.89 Å", "spin_on_each_atom": {"HSE06": 0.0, "DD-PBE0": 0.002, "r²SCAN": 0.0, "PBEsol": 0.005}, "spin_in_its_sphere_in_HSE06": {"s": -0.003, "p": -0.007, "d": 0.008}, "isotropic_a_MHz": {"DD-PBE0": 19.3}, "axial_b_MHz": {"HSE06": -0.25, "DD-PBE0": -0.13, "r²SCAN": -0.19, "PBEsol": 0.04}, "principal_values_in_HSE06_MHz": [23.0, 22.9, 22.2], "axis_of_b_in_HSE06": "-0.40 -0.40 0.83"}, {"nucleus": "¹³C", "count": 2, "place_Å": "4.36 -4.36 -1.14", "from_the_nearest_atom_with_the_most_spin_Å": 6.17, "neighbours": "4 Si at 1.88 to 1.90 Å", "spin_on_each_atom": {"HSE06": 0.022, "DD-PBE0": 0.023, "r²SCAN": 0.025, "PBEsol": 0.025}, "spin_in_its_sphere_in_HSE06": {"s": 0.001, "p": 0.014}, "isotropic_a_MHz": {"DD-PBE0": 3.73, "r²SCAN": 5.98}, "axial_b_MHz": {"HSE06": 2.52, "DD-PBE0": 2.68, "r²SCAN": 2.89, "PBEsol": 2.79}, "principal_values_in_HSE06_MHz": [9.14, 1.59, 1.57], "axis_of_b_in_HSE06": "-0.70 0.70 0.16"}, {"nucleus": "¹³C", "count": 4, "place_Å": "0.00 -2.20 -3.35", "from_the_nearest_atom_with_the_most_spin_Å": 3.0, "neighbours": "4 Si at 1.87 to 1.89 Å", "spin_on_each_atom": {"HSE06": 0.023, "DD-PBE0": 0.023, "r²SCAN": 0.024, "PBEsol": 0.022}, "spin_in_its_sphere_in_HSE06": {"s": 0.001, "p": 0.015}, "isotropic_a_MHz": {"DD-PBE0": 2.29, "r²SCAN": 3.99}, "core's_part_of_a_in_HSE06_MHz": -3.0, "axial_b_MHz": {"HSE06": 2.81, "DD-PBE0": 2.78, "r²SCAN": 2.8, "PBEsol": 2.54}, "principal_values_in_HSE06_MHz": [8.38, -0.25, 0.18], "axis_of_b_in_HSE06": "-0.48 0.69 0.54"}, {"nucleus": "²⁹Si", "count": 4, "place_Å": "3.27 -1.09 -2.24", "from_the_nearest_atom_with_the_most_spin_Å": 3.57, "neighbours": "4 C at 1.85 to 1.89 Å", "spin_on_each_atom": {"HSE06": -0.002, "DD-PBE0": -0.001, "r²SCAN": -0.002, "PBEsol": 0.001}, "spin_in_its_sphere_in_HSE06": {"s": -0.001, "p": -0.002, "d": 0.002}, "isotropic_a_MHz": {"DD-PBE0": 7.34, "r²SCAN": 8.33}, "axial_b_MHz": {"HSE06": -0.19, "DD-PBE0": -0.17, "r²SCAN": -0.23, "PBEsol": -0.2}, "principal_values_in_HSE06_MHz": [8.2, 7.87, 7.48]}, {"nucleus": "²⁹Si", "count": 2, "place_Å": "3.26 -3.26 -0.06", "from_the_nearest_atom_with_the_most_spin_Å": 4.78, "neighbours": "4 C at 1.87 to 1.90 Å", "spin_on_each_atom": {"HSE06": 0.008, "DD-PBE0": 0.008, "r²SCAN": 0.007, "PBEsol": 0.009}, "spin_in_its_sphere_in_HSE06": {"p": 0.004, "d": 0.004}, "isotropic_a_MHz": {"DD-PBE0": 3.31, "r²SCAN": 3.72, "PBEsol": 2.0}, "axial_b_MHz": {"HSE06": -1.98, "DD-PBE0": -1.93, "r²SCAN": -1.79, "PBEsol": -1.64}, "principal_values_in_HSE06_MHz": [5.69, 5.09, -0.56], "axis_of_b_in_HSE06": "-0.60 0.60 -0.53"}], "agreement_between_methods": {"about": "Each is against HSE06. The overlap is 1 − Σ|s − s′|/Σ(|s| + |s′|) over all atoms, and is 1 where their spins are the same. The counts and the mean are over the shells above that have a principal value of 5 MHz or more in HSE06, and the mean is of the changes' sizes, in the principal value whose axis lies nearest to that of HSE06's largest.", "DD-PBE0": {"overlap_of_the_atoms'_spins": 0.95, "shells_with_the_same_sign_of_a": "8 of 8", "same_strongest_shell": true, "mean_change_in_the_largest_principal_value_percent": 9}, "r²SCAN": {"overlap_of_the_atoms'_spins": 0.91, "shells_with_the_same_sign_of_a": "8 of 8", "same_strongest_shell": true, "mean_change_in_the_largest_principal_value_percent": 13}, "PBEsol": {"overlap_of_the_atoms'_spins": 0.82, "shells_with_the_same_sign_of_a": "8 of 8", "same_strongest_shell": true, "mean_change_in_the_largest_principal_value_percent": 31}}, "host_crystal": {"space_group": "F-43m", "primitive_cell_Å": ["2.1783 -2.1783 0.0000", "-2.1783 0.0000 -2.1783", "2.1783 2.1783 0.0000"], "supercell_matrix": [[-3, 0, 3], [-3, 0, -3], [-3, -6, -3]], "nearest_image_Å": 13.1}, "run_times": ["a rough start in PBEsol or PBEsol+U, an HSE06 relaxation, and the couplings in HSE06 and then in the three other methods, in VASP (216 atoms): 5,889 s on 16 vCPUs (AMD EPYC)."]}